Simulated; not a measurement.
{"formula": "CaEuCr2O6", "space_group": "Pmn2_1", "property": "magnetic ground state among collinear orders", "method": {"name": "r²SCAN+U (U = 1 eV on Cr)", "program": "dft", "known_error": "On oxides and halides with a U in our tests, it told rightly whether a magnet has a net moment or is an antiferromagnet in 158 of 184, missed measured ordered moments by 0.3 μB on average, and gave an order to 10 of 11 that really have none. Its competing phases and elements may have used any of our builds. Put on one zero, their energies agreed within 0.13 meV per atom in nine of ten, but about one magnetic run in fifty ended in another state."}, "notes": ["The moments are spins alone, and a site's is that within a sphere whose radius is about 0.4 of its atom's shortest bond.", "A label such as O1 counts that element's sites, in the structure's order.", "The polarisation is averaged over about 0.1 eV.", "r²SCAN can make the volume of a compound of divalent Eu 5% too small. It also binds trivalent Eu too weakly, by about 0.6 eV for each Eu atom beyond its usual error, in our test against measurement."], "caution": "Some of these results are doubtful; see the notes after them.", "values": {"magnetic_order": "ferromagnetic", "kind_of_order_is_decided_in_this_method": false, "net_moment_μB_per_formula_unit": 11.0, "magnetisation_T": 1.18, "site_moments_μB": {"Eu": 6.07, "Cr": 2.06, "O1": -0.04, "O2": -0.04, "O3": -0.03, "O4": -0.04}, "spin_polarisation_at_fermi_level_percent": 100, "whole_band_gap_of_the_insulating_spin_eV": 3.4, "list_of_orders": [{"order": "parallel spins", "energy_meV_per_magnetic_atom": 0}, {"order": "spins opposed in none of the Cr–Cr pairs at 3.76 Å, 4/5 at 3.79 Å and none of the Cr–Eu pairs at 3.13 Å", "energy_meV_per_magnetic_atom": 7.3}, {"order": "spins opposed in none of the Cr–Cr pairs at 3.76 Å, 4/5 at 3.79 Å and all of the Cr–Eu pairs at 3.13 Å", "energy_meV_per_magnetic_atom": 7.8}, {"order": "spins opposed in all of the Cr–Cr pairs at 3.76 Å, all at 3.79 Å and half of the Cr–Eu pairs at 3.13 Å", "energy_meV_per_magnetic_atom": 27}, {"order": "Cr opposed to Eu (spins opposed in none of the Cr–Cr pairs at 3.76 Å, none at 3.79 Å and all of the Cr–Eu pairs at 3.13 Å)", "energy_meV_per_magnetic_atom": 28}]}, "structure": {"cell": {"a": 7.544, "b": 5.399, "c": 5.327}, "sites": [["Ca", "2a", 0, 0.2073, 0], ["Eu", "2a", 0, 0.7119, 0.4872], ["Cr", "4b", 0.2493, 0.2493, 0.4929], ["O", "2a", 0, 0.2672, 0.5654], ["O", "2a", 0, 0.7685, 0.9184], ["O", "4b", 0.2133, 0.4545, 0.1958], ["O", "4b", 0.2116, 0.9543, 0.2872]], "relaxed_in": "r²SCAN+U (U = 1 eV on Cr)", "starting_structure": "a guess, made by putting other elements into a known structure and scaling its cell"}, "ground_state": {"method": "r²SCAN+U", "program": "dft", "energy_above_hull_meV_per_atom": 21}, "notes_on_the_results": {"notes": ["By their coarse meshes of k-points, the list's energies can be several meV off.", "Its Eu has a moment of about 6 μB, which marks it as trivalent, or nearly so. The real trivalent ion has no moment in its ground state, since its orbital moment, which is left out here, cancels its spin. r²SCAN+U also puts its one empty majority-spin 4f level at or just above the Fermi level, which closes any real gap or makes it far too narrow.", "The magnetic order is undecided, since the lowest states are too close to rank with confidence. One of them has opposed spins and no net moment, and the values are for another. The pairs of Cr spins that O bridges at over 140° are Cr–O–Cr at 3.76 Å (156°) and 3.79 Å (153 to 156°).", "This is the lowest state found from 17 collinear starts. The list's distances and energies, per Eu or Cr atom, are from rougher runs with fewer k-points, on the structure relaxed from parallel spins. With the two compared states relaxed and with the full k-points, the best other state lies 1.8 meV per Eu or Cr atom higher. The list leaves out further states, from +9.6 up.", "The electrons with a U may settle in several states, and this is the lowest that a search found in this cell.", "It is a half-metal, with its gap in the minority spin. r²SCAN puts europium's filled 4f states too high, which often closes a gap, and then makes its magnetic order and spin polarisation unreliable. In that functional the crystal's electrons nearly fill whole bands, so the real one may well be a semiconductor."]}}